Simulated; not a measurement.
{"formula": "Li4Ta3NbO12", "space_group": "R3", "property": "point defect", "of": {"defect": "interstitial H"}, "method": {"name": "r²SCAN supercell at one k-point, searched from several starting structures in PBEsol, corrected for its size, and set against HSE06's band edges", "program": "VASP 6.6.1, with our DFT code for the band edges and the permittivity, and pydefect 0.10.1 for the correction", "known_error": "This sort of defect wasn't checked systematically, but donors' levels deeper than 0.1 eV were 0.4 eV from measured ones on average, and anion vacancies' 0.6 eV; formation energies were 0.5 eV off for Schottky and Frenkel pairs, nearly all in halides, and a like calculation of neutral oxygen vacancies was 0.8 eV off."}, "notes": ["Charges from +1 to −1 were calculated, in a supercell of 80 atoms whose images lie 10.3 Å apart. There, at one mean-value k-point, away from Γ, VASP relaxed eleven defect structures with PBEsol, and then, with r²SCAN, the best at each charge that the defect held. A relaxation stops, often at its first step in the second functional, once it is predicted to gain under 4 meV more in the first or 8 meV in the second, and that gain is counted. One that runs out of steps may have up to 50 meV left. The size correction (after Kumagai and Oba) uses a static permittivity of 32 to 41 by axis.", "The remaining notes are on the crystal's structure and ground state.", "In a wide-gap oxide of Ti, V, Nb, Ta, Mo or W, the gap in r²SCAN is typically 0 to 15% below the measured edge of absorption, by our tests."], "caution": "Some of these results are doubtful; see the notes after them.", "values": {"host_band_gap_eV": 5.18, "stable_charges": [1, 0, -1], "transition_levels": [{"charges": "+1/0", "above_valence_band_eV": 4.23, "below_conduction_band_eV": 0.95, "kind": "electron localised at the defect"}, {"charges": "0/-1", "above_valence_band_eV": null, "below_conduction_band_eV": null}], "formation_energy_with_fermi_level_at_valence_band_top_eV": {"+1": -2.56, "0": 1.67, "-1": 6.31}, "formation_energy_with_fermi_level_in_mid_gap_eV": 0.04, "growth_for_these_energies": {"favours_the_defect": "most", "chemical_potentials_from_elements_at_0_K_eV": {"H": -0.71}, "in_equilibrium_with": ["H₂ gas at 1000 K and 1 bar"]}, "unpaired_electrons": {"+1": 0, "0": 1, "-1": 0}, "capture_of_a_carrier": {"charge_before": 0, "captures": "hole", "zero_phonon_line_eV": 4.23, "relaxation_energy_eV": 0.87, "mean_phonon_energy_meV": 89, "huang_rhys_factor": 9.8, "classical_barrier_to_nonradiative_capture_eV": 3.24, "emission_peak_if_radiative_eV": 3.36, "emission_width_at_300_K_eV": 0.68}}, "structure": {"cell": {"a": 5.136, "c": 27.638}, "sites": [["Li", "3a", 0, 0, 0], ["Li", "3a", 0, 0, 0.2489], ["Li", "3a", 0, 0, 0.4987], ["Li", "3a", 0, 0, 0.7482], ["Ta", "3a", 0, 0, 0.1405], ["Ta", "3a", 0, 0, 0.3905], ["Ta", "3a", 0, 0, 0.8904], ["Nb", "3a", 0, 0, 0.6402], ["O", "9b", 0.0459, 0.7025, 0.3567], ["O", "9b", 0.0469, 0.3439, 0.1067], ["O", "9b", 0.0469, 0.3436, 0.6066], ["O", "9b", 0.0471, 0.703, 0.8567]], "relaxed_in": "r²SCAN", "starting_structure": "an ordered model of a disordered alloy, made by putting other elements into a structure from the Materials Project or the Crystallography Open Database and relaxing it with the learned potential PET-OMat"}, "ground_state": {"method": "r²SCAN", "program": "our DFT code", "energy_above_hull_meV_per_atom": 1, "magnetic_order": "none"}, "notes_on_the_results": {"notes": ["Aligned by the mean electrostatic potential, HSE06's valence-band top lies 0.73 eV below r²SCAN's, and its conduction-band bottom 0.34 eV above r²SCAN's, whose gap is 4.12 eV with the supercell's settings. These values leave out spin–orbit coupling, which narrows the ground state's gap by 0.08 eV. Unless it is said below, a deep level stays put while those edges move, so its depth changes by that edge's shift.", "At the level (+1/0) the electron is localised on a single Nb (one with 6 O neighbours). Its energy is taken from the orbital that it fills, in the distorted cell with that orbital empty, since r²SCAN would spread it out, and moves with the conduction-band bottom from r²SCAN to HSE06. The level (0/−1) isn't settled, since if the localised electron comes out too deep, it comes out too near the conduction band. The crossing (+1/−1) doesn't depend on that, and lies 4.44 eV above the valence-band top.", "At a charge of +1, it has 1 O at 1.01 Å. At a charge of −1, it has 1 Nb at 1.71 Å and 1 Li at 1.97 Å. At a charge of 0 the defect has the localised electron. 76% of its orbital is on one Nb. The Nb's 6 bonds to O, of 1.90 to 2.15 Å, lengthen by between 0.00 and 0.12 Å.", "At a charge of 0 the defect can capture a hole from the valence-band top, which frees 4.23 eV. The atoms then move, by 1.7 amu^½ Å in mass-weighted distance, and give 0.87 eV to phonons, so the emission peaks at 3.36 eV. Of that relaxation, 0.34 eV is the correction for the cell's size, mostly for the ions' polarisation beyond it. The motion and its forces are only those within the cell. By the forces that set off that motion, the phonons' mean energy is 89 meV, and so the Huang–Rhys factor is 9.8. That makes the band 0.66 eV wide at half its height in the cold, and 0.68 eV at 300 K. The two states' parabolas cross 3.2 eV up, which is the classical barrier to capture without light. Any error in HSE06's gap passes into these energies. Stiff modes rule the phonons' mean energy, so the Huang–Rhys factor is a lower bound. The hole is taken from its band's edge, though by this method it first traps itself in this crystal, by 0.77 eV, which would lower the zero-phonon line by as much. In our tests in GaN, this method's emission peaks were 0.15 to 0.9 eV too low.", "By this method an electron also traps itself in the perfect crystal, by 0.65 eV, so no more than the rest of its depth binds it to the defect.", "These numbers aren't settled, and are only for information. Counted from the valence-band top, the runs put the level (0/−1) at 4.64 eV.", "H₂ is taken as no richer than at 1000 K and 1 bar, and all else is at 0 K. Steam and hydrogen's other gaseous compounds are counted only as solids at 0 K, so in a crystal that hydrogen reduces easily the true formation energy is higher. With the Fermi level less than 2.56 eV above the valence-band top its energy is below zero, so it would form until it had pushed the Fermi level back.", "The charge 0 is stable by only 0.21 eV, which is within this method's error, so it may not be stable at all. Only its likeliest places were calculated, so a lower one may have been missed. Only the nearest neighbours are listed, so longer bonds may be left out. In such a compound of Nb and Ta, HSE06's gap may be too wide as well as too narrow, and the levels' depths err with it. The edges' error also passes into the formation energies of charged states, and of those with a shallow or localised carrier."]}, "run_times": {"this_property": ["Our DFT code, r²SCAN single point (20 atoms, 49 k-points): 9 s on 4 vCPUs (AMD EPYC).", "Our DFT code, HSE06 single point with band energies (20 atoms, 32 k-points, bands at 4 k-points): 54 s on 16 vCPUs (AMD EPYC).", "Our DFT code, r²SCAN single point with band energies (20 atoms, 108 k-points, bands at 4 k-points): 15 s on 4 vCPUs (AMD EPYC).", "Our DFT code, r²SCAN DFPT Γ-point phonons, permittivity and Born charges with their ground state (20 atoms, 49 k-points, 49-point k-mesh for the density and further k-points of its own for the field's response): 32 s on 16 vCPUs (AMD EPYC).", "pydefect, finite-size charge corrections, 19 runs: 2 to 3 s each on 4 vCPUs, summing to 42 s.", "Its runs, timed or not, include those on the perfect crystal, and any on an element, but not those behind its hull of competing phases."]}}